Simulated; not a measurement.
{"step": "HfBr2* + H* → HfBr* + HBr*", "face": "HfN(100)", "about": "Part of a network of reactions for the thermal atomic layer deposition of HfN on itself. The slab was cut from the crystal at rev-vdW-DF2's lattice (a = 4.529 Å), and is 6.9 Å thick, with its lowest 50% of atoms held and Hf and N outermost. In rev-vdW-DF2 it had the lowest surface energy of 6 endings with the film's own formula, of 6 low-index faces that aren't polar, each in its smallest cell. In rev-vdW-DF2's tests of this slab with Cl, CO and an adatom, a finer k-mesh than the energies' moved an energy of adsorption by up to 0.02 eV (1.1%), a wider cell (where the site was the same) by 0.01 eV (0.6%), and more held layers by 0.07 eV (3.0%), where the percentages are of those energies' mean size. Its low work function can bring the program's warning of density in the vacuum, but 7.5 Å more vacuum moved the energies of NH₃, NH₂ and Br by at most 0.001 eV (0.1% of their binding). Vibrations are taken on a rigid slab, so by the reduced mass the stretch of a bond to one of its N, other than H's, can be a quarter or more too low.", "method": "Plane-wave PAW DFT in our DFT code. rev-vdW-DF2 made the structures and vibrations, from starts that learned potentials proposed, and r²SCAN+rVV10, optB88-vdW and RPBE are single points on those structures. optB88-vdW is close kin to rev-vdW-DF2, so their agreement shows little, and RPBE has no dispersion, so it binds large fragments too weakly. A star marks what is adsorbed. Each fragment is alone in its cell on a clean face, where a film that grows is crowded and rough. Energies are electronic, with no zero-point energy unless they say so. The slab is Hf40N40, with its lowest 40 atoms held, in a cell of 1.03 nm² by 25 Å, with a dipole correction. Its k-mesh is 2×2 shifted for structures and 3×3 for energies, which are extrapolated from a Gaussian smearing of 0.2 eV. Each energy had a search for lower electronic states. rev-vdW-DF2's also tested for a magnet, and the other methods have spin only where it found one. Wavenumbers are with the slab held still, so by the reduced mass the stretch of a bond to one of its atoms is too low, by up to about half where that atom is much the lighter. Reactants and products are each at their lowest found, and apart, from runs that aren't among those timed here. Atoms count as bonded within 1.22 times the sum of their covalent radii plus 0.1 Å, and hollows of different stacking aren't told apart.", "search": "The learned potential PET-MAD began 18 scans and 40 guesses with the bonds half made, and refined the lowest, which it also tried at 24 other places. Another learned potential climbed from 32 copies of the lowest tops. DFT tried 2 of the lowest paths, and a lower one may exist. Moves between sites and conformers are taken to be faster than the step. One calculator jumped between all these structures, which is the likely cause of any warning on its trajectory's energy.", "known_errors": ["Against 15 barriers of small molecules on Ru, Rh, Ir and NiAl, derived from measurements (three are those of functionals that match molecular beams, one of them RPBE), the mean absolute error was 0.41 eV (46% of the mean size) in rev-vdW-DF2, 0.50 (55%) in r²SCAN+rVV10, 0.35 (39%) in optB88-vdW and 0.16 (18%) in RPBE. On average rev-vdW-DF2 put the 7 from the gas 0.56 eV (77%) too low, the 5 splittings on the surface 0.29 eV (31%) too low and the 3 recombinations 0.28 eV (22%) too high. In rev-vdW-DF2, 29 differences between them of over 0.2 eV (0.87 on average) were 58% off, and 86% had the right sign. So rev-vdW-DF2 missed our pass mark (0.2 eV and 25%, with differences under 50% off and 85% right in sign). RPBE met it. Trends between faces are barely tested. No measured case had a halogen, a precursor or a large ligand, or was on Mo or a silicide.", "In all 26 whole reactions that were checked against tabulated enthalpies (of metal halides, carbonyls and RuO₄), all four methods put the way from the gaseous precursor to the film too far uphill, by a mean 1.6 to 1.9 eV a molecule (47% to 57% of the mean size). Their spread doesn't show this error, and how it's shared among the steps is unknown.", "A random 162 steps were searched again on PET-MAD alone, about three times as hard and from another seed. In rev-vdW-DF2 its top was over 0.1 eV lower (about 14% of a typical barrier) in 24, and that much higher in 11. Only 10 of the lower ones were converged saddles that lead to the products, and those were at most 0.5 eV lower.", "As a test of the program alone, VASP made r²SCAN+rVV10 single points on the same structures for 1099 steps of smaller fragments without spin. Its barriers differed from our DFT code's by a mean 0.004 eV (0.6% of their mean size), and by at most 0.03."], "outcome": "The top is a saddle that was converged on DFT's forces, with a negative curvature along its mode. DFT relaxations from its two sides gave the structures before and after it. Those could stop at 0.05 eV/Å, so either may be a shelf and no true minimum.", "top_above_the_reactants_eV": {"rev-vdW-DF2": 3.41, "r²SCAN+rVV10": 3.77, "optB88-vdW": 3.51, "RPBE": 3.32, "range": "0.45 eV, 13% of their mean size (0.36 eV without RPBE)"}, "rates": {"about": "By transition-state theory, at kT/h over the highest in free energy of the top and the two sides, with no tunnelling, diffusion or count of equivalent paths. Where two fragments meet, a constant is per site, and is to be multiplied by both coverages. The adsorbate's atoms vibrate harmonically on a rigid slab, with imaginary modes and those under 50 cm⁻¹ raised to that, which understates the entropy of what is loosely bound.", "°C": [200, 300, 400], "forward": {"rev-vdW-DF2_zero_point_change_to_the_top_eV": -0.03, "rev-vdW-DF2_prefactor_over_the_top_at_300_°C_per_s": "1.9e+13", "log10_rate_constant_per_s": {"rev-vdW-DF2": [-22.7, -16.4, -12.0], "r²SCAN+rVV10": [-26.6, -19.6, -14.7], "optB88-vdW": [-23.8, -17.3, -12.7], "RPBE": [-21.8, -15.7, -11.3], "range": [4.8, 3.9, 3.4], "range_without_RPBE": [3.9, 3.2, 2.7]}}}, "in_rev-vdW-DF2": {"apart": {"HfBr2*": "Hf to 4 Hf and 1 N; Br to 1 Hf (×2)", "H*": "H to 1 Hf", "HfBr*": "Hf to 4 Hf and 1 N; Br to 1 Hf"}, "along_the_path": {"before": {"eV_against_the_top_on_the_structures_mesh": -3.37, "parting_Hf1–Br3_Å": 2.59, "forming_Br3–H4_Å": 4.33, "bonded": "Hf to 4 Hf and 1 N; Br to 1 Hf (×2); H to 1 Hf"}, "top": {"eV_against_the_top_on_the_structures_mesh": 0.0, "parting_Hf1–Br3_Å": 3.45, "forming_Br3–H4_Å": 1.54, "bonded": "Hf to 4 Hf and 1 N; Br to 1 Hf"}, "after": {"eV_against_the_top_on_the_structures_mesh": -0.27, "parting_Hf1–Br3_Å": 4.74, "forming_Br3–H4_Å": 1.5, "bonded": "Hf to 4 Hf and 1 N; Br to 1 Hf (×2)"}}, "at_the_top": {"bonds_to_the_slab_Å": {"Hf1–N(s)": [2.07], "Hf1–Hf(s)": [3.06, 3.06, 3.11, 3.13], "Br2–Hf(s)": [2.85]}, "own_bonds_Å": {"Hf1–Br2": 2.63, "Br3–H4": 1.54}, "bader_charge_e": -0.24, "bader_charges_e": {"Hf1": 0.75, "Br2": -0.69, "Br3": -0.33, "H4": 0.03}, "work_function_eV": {"clean": 2.87, "with_it": 3.37}, "d_band_centre_of_the_bonded_atoms_when_clean_eV": 1.44, "moment_of_the_cell_μB": 0.97, "largest_move_of_a_slab_atom_Å": 0.12, "wavenumbers_cm-1": "51i 30 43 52 57 72 91 150 177 271 302 1591", "structure_Å": "Hf1 0.00 0.00 2.01; Br2 2.26 -1.10 2.82; Br3 -3.28 0.28 3.05; H4 -4.44 0.00 4.02; Hf(s) 1.10 2.07 -0.03; Hf(s) 2.14 -1.02 -0.03; Hf(s) -2.00 1.05 -0.06; Hf(s) -0.96 -2.06 -0.05; N(s) 0.07 0.01 -0.05"}}, "notes": ["HBr* has no energy, as it relaxed to Br* + H*."], "doubts": ["Some of these results are doubtful; see the notes after them."], "notes_on_the_results": {"doubts": ["No minimum was found for HBr on this face, so the barrier leaves out the products. With HBr as a gas they lie 3.82 eV above the reactants in rev-vdW-DF2, and 0.41 eV above this top, so freeing it takes at least that much more."]}, "run_times": ["a search for a fragment's poses with the learned potential PET-MAD (83 atoms): 464 s on 16 vCPUs (Intel Xeon).", "a search for a step's saddles with the learned potential PET-MAD (84 atoms): 2,163 s on 16 vCPUs (Intel Xeon).", "rev-vdW-DF2 search for a saddle and its ends in our DFT code, with the learned potential PET-MAD choosing the steps, 2 runs (84 atoms): 3,072 to 9,131 s each on 16 vCPUs (AMD EPYC, Intel Xeon).", "rev-vdW-DF2 relaxation of a slab in our DFT code (80 atoms): 41 s on 16 vCPUs (AMD EPYC).", "rev-vdW-DF2 single point on a slab in our DFT code, with a search for lower electronic states, 3 runs (80 to 84 atoms): 50 to 641 s each on 16 vCPUs (AMD EPYC, Intel Xeon).", "r²SCAN+rVV10 single point on a slab in our DFT code, with a search for lower electronic states, 2 runs (80 to 84 atoms): 185 to 1,302 s each on 16 vCPUs (AMD EPYC, Intel Xeon).", "optB88-vdW single point on a slab in our DFT code, with a search for lower electronic states, 2 runs (80 to 84 atoms): 68 to 470 s each on 16 vCPUs (AMD EPYC).", "RPBE single point on a slab in our DFT code, with a search for lower electronic states, 2 runs (80 to 84 atoms): 60 to 399 s each on 16 vCPUs (AMD EPYC, Intel Xeon).", "searches for saddles and their ends with a learned potential, and not DFT (84 atoms): 13 s on one shared H100.", "rev-vdW-DF2 force constants of an adsorbate by finite differences in our DFT code (84 atoms): 1,171 s on 16 vCPUs (Intel Xeon)."]}